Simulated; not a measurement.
{"formula": "MgZrCu", "space_group": "I4mm", "property": "plasma frequency and Fermi velocity", "method": {"name": "r²SCAN", "program": "The DFT code and BoltzTraP2 26.3.1", "known_error": "In our tests on 28 metals, its plasma frequencies missed the measured ones by 13% in the median and were mostly too high, most of all in the magnets Fe and FeSn, at 1.7 and 2.6 times the measured."}, "notes": ["BoltzTraP2 interpolated the bands from 335 irreducible k-points. The sums over the Fermi surface are at 300 K, without spin–orbit coupling. The plasma frequency is Drude's, unscreened. All electrons are taken to have one mean free path λ, which isn't calculated. Correlations that make electrons heavier are left out.", "These are the figures of the magnetic order that is given, and can change much with that order.", "The remaining notes are on the crystal's structure and ground state.", "r²SCAN can give a metal moments that are too large, or that the real one lacks, and can choose the wrong order."], "caution": "The crystal's structure or ground state is in some doubt; see the notes after the results.", "values": {"plasma_frequency_eV": 5.03, "rms_fermi_velocity_1e5_m_per_s": 5.02, "resistivity_times_mean_free_path_1e-16_ohm_m2": 10.1, "lowest_plasma_frequency_eV": 4.38, "highest_plasma_frequency_eV": 5.32, "resistivity_times_mean_free_path_along_best_axis_1e-16_ohm_m2": 9.17, "resistivity_times_mean_free_path_along_worst_axis_1e-16_ohm_m2": 12.8, "spin_polarisation_of_current_percent": -5}, "structure": {"cell": {"a": 3.085, "c": 11.68}, "sites": [["Mg", "2a", 0, 0, 0], ["Zr", "2a", 0, 0, 0.2909], ["Cu", "2a", 0, 0, 0.6416]], "relaxed_in": "r²SCAN", "starting_structure": "a calculated one from the Alexandria database"}, "ground_state": {"method": "r²SCAN", "program": "dft", "energy_above_hull_meV_per_atom": 97, "magnetic_order": "ferromagnetic", "kind_of_order_is_decided_in_this_method": false}, "notes_on_the_results": {"notes": ["The plasma frequency is 5.32 eV in the ab plane and 4.38 along c, with a root mean square of 5.03.", "The resistivity times λ is 9.17 × 10⁻¹⁶ Ω m² in the ab plane and 12.8 along c, with a harmonic mean of 10.1.", "The mean plasma frequency is 3.47 eV for the majority spin and 3.64 eV for the minority spin, which add in squares. In these sums the two spins have 0.38 and 0.33 states per eV and atom, with root-mean-square velocities of 4.73 and 5.35 × 10⁵ m/s. With one relaxation time, the current's spin polarisation is 5%, in favour of the minority spin.", "The remaining notes are on the crystal's structure and ground state.", "The magnetic order is undecided, since the lowest states are too close to rank with confidence."]}, "run_times": {"this_property": ["r²SCAN single point with band energies (3 atoms, 4,096 k-points, bands at 157 k-points, spin-polarised): 41 s on 4 vCPUs (AMD EPYC).", "r²SCAN single point with band energies, 2 runs (3 atoms, 4,096 k-points, spin-polarised): 14 s (bands at 320 k-points) and 17 s (bands at 335 k-points) on 16 vCPUs (AMD EPYC).", "BoltzTraP2, band interpolation and Boltzmann transport, 2 runs (3 atoms): 12 s (5 bands, 157 irreducible k-points) and 13 s (6 bands, 335 irreducible k-points) on 4 vCPUs (AMD EPYC).", "Together these used 13 vCPU-minutes."]}}